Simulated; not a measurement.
{"formula": "LaMoO4", "space_group": "Cmcm", "property": "infrared spectrum", "method": {"name": "r²SCAN+U (U = 2.7 eV on Mo), from the harmonic vibrations at Γ and the Born charges, with those charges from Berry phases, and with the electronic permittivity in HSE06", "program": "dft", "known_error": "In our tests of r²SCAN on 200 measured infrared and Raman lines of 41 crystals, half of the frequencies were within 1.6% and nine in ten within 7%, soft ones worst, but no intensity was compared with a measurement; none of those tests was on a magnet."}, "notes": ["In our tests HSE06's electronic permittivity was 5% below the measured one in MnO, and 7 to 25% below PBEsol+U's in four oxides.", "By symmetry, the optical modes are 5Ag + 4B1g + B2g + 5B3g, seen in Raman spectra alone; 6B1u + 6B2u + 4B3u, seen in infrared spectra alone; and 2Au, seen in neither.", "Only a few kinds of bond are examined in naming a mode's motion, so it may also stretch others.", "The magnetic order has less symmetry than the atoms, and the modes are averaged over its domains, so any splitting that it causes is left out.", "The lines are at their harmonic, transverse frequencies. Stability away from Γ wasn't calculated. Intensities are areas, averaged over directions and for a mole of the formula as it's written. A relative one has the largest as 100, and is null where symmetry forbids the line. Brackets give the direction of the field that is absorbed. Only the main shares of the kinetic energy are given.", "The remaining notes are on the crystal's structure and ground state.", "The gap in r²SCAN+U may be too narrow, but a U on Mo or W can also open a gap in a crystal that is really a metal.", "r²SCAN+U can choose the wrong magnetic order, or give one to a crystal that really has none.", "A U can give moments to a compound with one d electron that really has none, as it does the metal SrVO₃, and VO₂, whose ions really pair."], "caution": "The crystal's structure or ground state is in some doubt; see the notes after the results.", "structure": {"cell": {"a": 3.953, "b": 10.797, "c": 8.573}, "sites": [["La", "4a", 0, 0, 0], ["Mo", "4c", 0, 0.2988, 0.25], ["O", "4c", 0, 0.134, 0.25], ["O", "4c", 0, 0.8479, 0.25], ["O", "8f", 0, 0.3808, 0.0564]], "relaxed_in": "r²SCAN+U (U = 2.7 eV on Mo)", "starting_structure": "a calculated one from the Alexandria database"}, "values": {"infrared_active_lines": 16, "strongest_line_cm-1": 316, "its_intensity_km_per_mol": 2590, "total_intensity_km_per_mol": 6860, "highest_polar_longitudinal_frequency_cm-1": 903, "lines": [{"frequency_cm-1": 81, "symmetry": "B1u (∥ c)", "relative_intensity": 2, "raman_active": false, "kinetic_energy": "La 73%, O 27%"}, {"frequency_cm-1": 83, "symmetry": "B3g", "relative_intensity": null, "raman_active": true, "kinetic_energy": "Mo 57%, O 43%"}, {"frequency_cm-1": 109, "symmetry": "Au", "relative_intensity": null, "raman_active": false, "kinetic_energy": "La 95%"}, {"frequency_cm-1": 110, "symmetry": "B1g", "relative_intensity": null, "raman_active": true, "kinetic_energy": "Mo 84%, O 16%"}, {"frequency_cm-1": 119, "symmetry": "B1u (∥ c)", "relative_intensity": 3, "raman_active": false, "kinetic_energy": "La 53%, Mo 25%, O 23%"}, {"frequency_cm-1": 132, "symmetry": "B2u (∥ b)", "relative_intensity": 4, "raman_active": false, "kinetic_energy": "La 71%, O 20%"}, {"frequency_cm-1": 136, "symmetry": "Ag", "relative_intensity": null, "raman_active": true, "kinetic_energy": "Mo 50%, O 50%"}, {"frequency_cm-1": 137, "symmetry": "B3u (∥ a)", "relative_intensity": 0, "raman_active": false, "kinetic_energy": "Mo 48%, La 43%"}, {"frequency_cm-1": 184, "symmetry": "B2u (∥ b)", "relative_intensity": 2, "raman_active": false, "kinetic_energy": "La 56%, O 36%"}, {"frequency_cm-1": 193, "symmetry": "B1u (∥ c)", "relative_intensity": 5, "raman_active": false, "kinetic_energy": "O 71%, La 23%"}, {"frequency_cm-1": 227, "symmetry": "B2u (∥ b)", "relative_intensity": 8, "raman_active": false, "kinetic_energy": "O 70%, La 25%"}, {"frequency_cm-1": 228, "symmetry": "B1g", "relative_intensity": null, "raman_active": true, "kinetic_energy": "O 92%"}, {"frequency_cm-1": 229, "symmetry": "B3u (∥ a)", "relative_intensity": 2, "raman_active": false, "kinetic_energy": "O 88%"}, {"frequency_cm-1": 245, "symmetry": "Ag", "relative_intensity": null, "raman_active": true, "kinetic_energy": "O 84%, Mo 16%"}, {"frequency_cm-1": 275, "symmetry": "B1u (∥ c)", "relative_intensity": 9, "raman_active": false, "kinetic_energy": "O 94%"}, {"frequency_cm-1": 277, "symmetry": "B3g", "relative_intensity": null, "raman_active": true, "kinetic_energy": "O 84%, Mo 16%"}, {"frequency_cm-1": 314, "symmetry": "B3g", "relative_intensity": null, "raman_active": true, "kinetic_energy": "O 100%"}, {"frequency_cm-1": 316, "symmetry": "B3u (∥ a)", "relative_intensity": 100, "raman_active": false, "kinetic_energy": "O 83%", "motion": "stretches Mo–O"}, {"frequency_cm-1": 333, "symmetry": "B1g", "relative_intensity": null, "raman_active": true, "kinetic_energy": "O 92%", "motion": "stretches Mo–O"}, {"frequency_cm-1": 341, "symmetry": "B2u (∥ b)", "relative_intensity": 4, "raman_active": false, "kinetic_energy": "O 77%, Mo 21%"}, {"frequency_cm-1": 347, "symmetry": "B1u (∥ c)", "relative_intensity": 6, "raman_active": false, "kinetic_energy": "O 82%, Mo 16%"}, {"frequency_cm-1": 372, "symmetry": "Ag", "relative_intensity": null, "raman_active": true, "kinetic_energy": "O 88%"}, {"frequency_cm-1": 389, "symmetry": "B3g", "relative_intensity": null, "raman_active": true, "kinetic_energy": "O 90%"}, {"frequency_cm-1": 399, "symmetry": "Au", "relative_intensity": null, "raman_active": false, "kinetic_energy": "O 95%"}, {"frequency_cm-1": 425, "symmetry": "B2g", "relative_intensity": null, "raman_active": true, "kinetic_energy": "O 100%"}, {"frequency_cm-1": 529, "symmetry": "B3u (∥ a)", "relative_intensity": 9, "raman_active": false, "kinetic_energy": "O 100%", "motion": "stretches Mo–O"}, {"frequency_cm-1": 538, "symmetry": "B1g", "relative_intensity": null, "raman_active": true, "kinetic_energy": "O 100%", "motion": "stretches Mo–O"}, {"frequency_cm-1": 562, "symmetry": "B1u (∥ c)", "relative_intensity": 52, "raman_active": false, "kinetic_energy": "O 83%, Mo 17%", "motion": "stretches Mo–O"}, {"frequency_cm-1": 716, "symmetry": "B2u (∥ b)", "relative_intensity": 35, "raman_active": false, "kinetic_energy": "O 84%, Mo 16%", "motion": "stretches Mo–O"}, {"frequency_cm-1": 717, "symmetry": "Ag", "relative_intensity": null, "raman_active": true, "kinetic_energy": "O 84%, Mo 16%", "motion": "stretches Mo–O"}, {"frequency_cm-1": 733, "symmetry": "B3g", "relative_intensity": null, "raman_active": true, "kinetic_energy": "O 83%, Mo 17%", "motion": "stretches Mo–O"}, {"frequency_cm-1": 811, "symmetry": "B2u (∥ b)", "relative_intensity": 22, "raman_active": false, "kinetic_energy": "O 92%", "motion": "stretches Mo–O"}, {"frequency_cm-1": 825, "symmetry": "Ag", "relative_intensity": null, "raman_active": true, "kinetic_energy": "O 95%", "motion": "stretches Mo–O"}]}, "ground_state": {"method": "r²SCAN+U", "program": "dft", "energy_above_hull_meV_per_atom": 54, "magnetic_order": "antiferromagnetic"}, "notes_on_the_results": {"notes": ["The Born charges, as means over directions and each element's atoms, are 4.33 for La, 5.29 for Mo and −2.41 for O. A line's dipole needn't follow from the mean Born charges, since their principal values run from −5.08 to −0.82 for O.", "The remaining notes are on the crystal's structure and ground state.", "The crystal's relaxation began in space group P2_1/c with 24 atoms in the primitive cell, and ended within 0.03 Å of the higher symmetry of space group Cmcm.", "Another structure of this formula, one from Alexandria in space group C2/c, lies 44 meV per atom below the crystal."]}, "run_times": {"this_property": ["r²SCAN+U finite-difference Γ-point phonons with their ground state (24 atoms, 48 k-points, spin-polarised): 19 min on 16 vCPUs (AMD EPYC).", "r²SCAN+U single point with Berry-phase polarisation, 37 runs (24 atoms, 80 k-points, spin-polarised): 32 s to 2.4 min each on 16 vCPUs, summing to 36 min.", "HSE06 single point (24 atoms, 12 k-points, spin-polarised): 7.9 min on 16 vCPUs (Intel Xeon).", "HSE06 DFPT permittivity and Born charges with their ground state (24 atoms, 12 k-points, further k-points of its own for the field's response, spin-polarised): 8.5 min on 32 vCPUs (Intel Xeon).", "Together these used 21 vCPU-hours."]}}